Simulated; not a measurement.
{"subject": "Diffusion of one Cu adatom on W(110) with Sb in a quarter of its top layer", "series": ["Adatoms on W(110) with Sb in a quarter of its top layer, in which the adatom changes", "Cu adatoms on W(110), with a solute in a quarter of its top layer, in which the solute changes"], "substrate": "The cell has W₆₀Sb₄ and one adatom, in 10.95 × 10.95 Å at 109°, and is 22.2 Å high. It was cut from the bcc crystal (a = 3.162 Å in r²SCAN+rVV10), with close-packed rows along x, and its lowest 32 atoms are held. The added element's arrangement is a chosen model, p(2×2), and wasn't compared with others, such as mixed, clustered or misfitted ones. The clean slab was relaxed in each semilocal method, also from one random shake, after which it distorted by up to 0.36 Å in r²SCAN+rVV10 (which lowers the cell by 0.14 eV). Each method keeps its own lowest structure, and the others' began from r²SCAN+rVV10's. No other reconstruction was tried, whatever the real face does.", "method": {"r²SCAN+rVV10": "Plane-wave PAW in the DFT code, with a cutoff of 450 eV (the middle of a smooth one), 3 × 3 k-points centred on Γ, Gaussian smearing of 0.15 eV extrapolated to zero, and a dipole correction. Sites and saddles were run without spin, unless a test of each found a lower magnetic state. Each site and saddle is converged to 0.03 eV/Å on DFT's own forces, and each saddle's DFT curvature along its path is negative or nearly zero, unless a doubt says otherwise. Forces had an SCF tolerance of 1e-6 eV an atom, which is looser than the default. Each energy had the default, and the program's search for lower electronic states.", "PBEsol": "Converged in the same way at its own lattice constant (-0.2%), with a cutoff of 420 eV. Its points began at r²SCAN+rVV10's, and it had no search of its own for other sites or paths.", "RPBE": "Converged in the same way at its own lattice constant (+1.1%), with a cutoff of 420 eV. Its points began at r²SCAN+rVV10's, and it had no search of its own for other sites or paths.", "search": "The learned potential PET-MAD-S v1.6.0, corrected to this case's 47 r²SCAN+rVV10 points, proposed the structures. From 15 unlike places it found 3 sites and traced 7 paths between sites, and 8 exchanges with one surface atom, of which DFT followed the lowest if it came within about 0.6 eV of the hops. Every energy here is DFT's, but which sites a saddle joins, and the stability of each point in other directions, rest on that corrected potential.", "left_out": "The energies have no zero-point or thermal part, and no spin–orbit coupling. The cell is neutral, and the surface has no defects but those named."}, "known_errors": ["No measurement on a strained, capped, alloyed or partly covered metal was compared. Against 87 measured barriers on flat faces, mostly of metals, r²SCAN+rVV10's median error is 26% (0.08 eV), more often too high than too low, which misses our mark of 20%. Between cases that share an adatom or a substrate and differ by over 0.1 eV, it has the right order in 169 of 186 pairs, with a mean error of 47% of the mean difference. The measurements have errors too, and those of different laboratories sometimes differ severalfold. On the 67 that all three have, the median errors are 25% in r²SCAN+rVV10, 26% in PBEsol and 19% in RPBE.", "Against 26 measured adsorption energies of metal atoms, nearly all on metals, r²SCAN+rVV10's median error is 26% (0.53 eV; always guessing the measured median gives 15%), and it binds too strongly in 21. That misses our mark of 10%.", "A harder search from other starts, begun on another potential, was made for 24 random cases of this sort. It changed none of 31 barriers by over 0.03 eV, and 2 more had a value in only one of the searches. Rearranged structures are only met by chance, and it met one over 0.1 eV below the usual search's lowest in 1 of those cases. In one its lowest site was 1.6 eV (20%) higher.", "In 15 random cases on flat metals, two more layers with a finer k-mesh and more vacuum changed barriers by a mean of 0.01 eV (2% of their mean size) and at most 0.03 eV, and adsorption energies by a mean of 0.04 eV (1% or less of their mean size) and at most 0.14 eV. In 1 case the larger cell gave no barrier. In one more the two cells' lowest sites were unlike structures, 2.8 eV apart.", "In 11 random cases on flat metals, a wider cell changed barriers by a mean of 0.01 eV (3% of their mean size) and at most 0.07 eV, and adsorption energies by a mean of 0.04 eV (1% of their mean size) and at most 0.11 eV. In one more the two cells' lowest sites were unlike structures, 1.1 eV apart."], "meanings": "An adsorption energy is from the clean slab and the free atom, and is negative where the atom binds. A barrier for hopping is the highest saddle on the lowest route that was found from the adatom's lowest site to a copy of it, less that site's energy. A structure counts as rearranged, and not as a site, if an atom of the slab has left its place, or if the adatom lies over 2 Å below where it would touch the slab from above (by covalent radii).", "energies_eV": {"barrier for hopping, in the easiest direction": {"r²SCAN+rVV10": 0.769, "PBEsol": 0.766, "RPBE": 0.619}, "adsorption energy": {"r²SCAN+rVV10": -3.415, "PBEsol": -3.433, "RPBE": -2.615}, "energy after an exchange, from the adatom's lowest site": {"r²SCAN+rVV10": -1.308}}, "not_found": ["The barrier for exchange with a surface atom isn't given in r²SCAN+rVV10, PBEsol and RPBE. Its saddle lies 0.12, 0.27 and 0.18 eV above the lowest site, but it begins at another site, and in r²SCAN+rVV10 the lowest way to there that was traced takes about 0.31 eV."], "agreement_between_methods": ["The barrier for hopping spans 0.150 eV among these 3 methods, or 21% of their mean size.", "The adsorption energy spans 0.818 eV among these 3 methods, or 26% of their mean size.", "They agree on the sign of each energy that more than one of them gives."], "rates_per_second": {"about": "At 25, 100, 250 and 400 °C, for crossing one copy of that saddle from the site that its barrier counts from, by transition-state theory with no tunnelling or recrossing. Every method takes r²SCAN+rVV10's prefactors, which treat the adatom alone, on a held slab, as a quantum harmonic oscillator. The prefactors haven't been checked against measurements, and an error of 0.1 eV in a barrier changes a rate 49-fold at 25 °C and 5.6-fold at 400 °C.", "hopping, in the easiest direction": {"prefactor": "3.4e12, 3.4e12, 3.4e12, 3.4e12 (from vibrations of 2.3, 3.4 and 5.3 THz at the site, and 2.3 and 5.6 THz across the saddle)", "r²SCAN+rVV10": "3.4e-1, 1.4e2, 1.3e5, 5.9e6", "PBEsol": "3.9e-1, 1.5e2, 1.4e5, 6.3e6", "RPBE": "1.2e2, 1.5e4, 3.7e6, 7.9e7", "fastest_over_slowest": "3.4e2, 1.1e2, 28, 13"}}, "routes_in_r²SCAN+rVV10": {"barrier for hopping, in the easiest direction": "Routes of this height span the whole plane. On the corrected potential one of them has 3 moves, of 2.3, 3.4 and 2.3 Å, and advances by (3.7, 5.2) Å."}, "sites_and_saddles_in_r²SCAN+rVV10": {"lowest site": {"place": "0.3 Å from a threefold site", "nearest_neighbours_A": "2 W at 2.56, 1 W at 2.59", "height_over_the_clean_slab's_outermost_atom_A": 0.83, "most_displaced_atom_of_the_slab": "Sb, by 0.14 Å", "adatom's_Bader_charge_e": -0.23, "adatom's_Hirshfeld_moment_muB": 0.0, "change_in_the_work_function_eV": -0.16, "atoms_around_the_adatom_A": "Cu 0.00 0.00 0.00; W -0.71 -1.66 -1.82; W 1.33 1.22 -1.82; W -1.48 1.05 -1.85; Sb 2.16 -1.53 -1.38; Sb 0.42 3.73 -0.80; Sb -3.38 -1.64 -0.80; W 0.39 -0.27 -3.96"}, "saddle of the hop": {"energy_over_the_lowest_site_eV": 0.769, "place": "0.4 Å from the site atop an atom", "nearest_neighbours_A": "1 W at 2.42, 1 Sb at 2.66", "height_over_the_clean_slab's_outermost_atom_A": 1.36, "most_displaced_atom_of_the_slab": "Sb, by 0.19 Å", "adatom's_Bader_charge_e": -0.08, "adatom's_Hirshfeld_moment_muB": 0.0, "change_in_the_work_function_eV": -0.23, "adatom's_rough_share_of_the_motion_along_the_path": 0.96, "atoms_around_the_adatom_A": "Cu 0.00 0.00 0.00; W 0.44 0.04 -2.38; Sb -2.31 -0.10 -1.31; W -0.36 2.64 -2.39; W -1.31 -2.50 -2.40; Sb 3.25 0.08 -1.90; W 1.42 -2.51 -2.41"}, "saddle of the exchange, whose barrier isn't given": {"energy_over_the_lowest_site_eV": 0.124, "nearest_neighbours_A": "1 Sb at 2.45, 1 W at 2.50, 2 W at 2.63", "height_over_the_clean_slab's_outermost_atom_A": 0.49, "most_displaced_atom_of_the_slab": "Sb, by 1.35 Å, with its neighbours 1 Cu at 2.45, 1 W at 2.76, 2 W at 2.83 Å", "adatom's_Bader_charge_e": -0.27, "adatom's_Hirshfeld_moment_muB": 0.0, "change_in_the_work_function_eV": 0.08, "adatom's_rough_share_of_the_motion_along_the_path": 0.6, "atoms_around_the_adatom_A": "Cu 0.00 0.00 0.00; Sb -1.41 -1.99 0.24; W 1.16 1.64 -1.50; W 1.87 -1.02 -1.54; W -1.59 1.42 -1.54; W 0.17 0.24 -3.62; W 0.11 -3.62 -1.50; W -3.45 -1.10 -1.50"}, "end of the exchange": {"energy_over_the_lowest_site_eV": -1.308, "nearest_neighbours_A": "1 Sb at 2.50, 1 W at 2.53, 2 W at 2.62, 2 W at 2.78, 1 W at 2.82, 1 W at 2.94, 2 W at 2.99", "height_over_the_clean_slab's_outermost_atom_A": -1.07, "most_displaced_atom_of_the_slab": "Sb, by 1.55 Å, with its neighbours 1 Cu at 2.50, 1 W at 2.83, 2 W at 2.86 Å", "adatom's_Bader_charge_e": -0.39, "adatom's_Hirshfeld_moment_muB": 0.0, "change_in_the_work_function_eV": 0.13, "atoms_around_the_adatom_A": "Cu 0.00 0.00 0.00; Sb -0.87 -1.23 2.00; W 0.78 1.10 -2.13; W 2.62 -0.17 0.01; W -1.03 2.41 0.01; W -2.77 -0.26 0.09; W 0.68 -2.70 0.09; W -1.09 -1.54 -2.09; W 1.70 2.40 0.02; W -1.91 1.03 -2.06; W 1.61 -1.46 -2.06; W -2.06 -2.92 0.05"}, "other site 1": {"energy_over_the_lowest_site_eV": 0.009, "place": "a threefold site", "nearest_neighbours_A": "2 W at 2.58, 1 W at 2.59", "height_over_the_clean_slab's_outermost_atom_A": 0.92, "most_displaced_atom_of_the_slab": "Sb, by 0.11 Å", "adatom's_Bader_charge_e": -0.22, "adatom's_Hirshfeld_moment_muB": 0.0, "change_in_the_work_function_eV": -0.11, "atoms_around_the_adatom_A": "Cu 0.00 0.00 0.00; W -0.44 -1.65 -1.93; W 1.41 0.96 -1.93; W -1.39 0.98 -1.95; Sb 2.24 -1.58 -0.81; Sb -3.26 -1.59 -1.46; Sb 0.41 3.61 -1.46; W 0.48 -0.34 -4.08"}, "other site 2": {"energy_over_the_lowest_site_eV": 0.037, "nearest_neighbours_A": "1 W at 2.44, 1 Sb at 2.47, 2 W at 2.72", "height_over_the_clean_slab's_outermost_atom_A": 0.76, "most_displaced_atom_of_the_slab": "Sb, by 0.85 Å", "adatom's_Bader_charge_e": -0.27, "adatom's_Hirshfeld_moment_muB": 0.0, "change_in_the_work_function_eV": -0.04, "atoms_around_the_adatom_A": "Cu 0.00 0.00 0.00; W 0.95 1.35 -1.80; Sb -1.41 -2.00 -0.35; W -1.84 0.96 -1.76; W 1.52 -1.41 -1.76; W -0.06 -0.08 -3.91"}}, "clean_surface": {"work_function_eV": {"r²SCAN+rVV10": 4.42, "PBEsol": 4.39, "RPBE": 4.19}}, "free_atom": {"moment_muB": {"r²SCAN+rVV10": 1.0, "PBEsol": 1.0, "RPBE": 1.0}}, "run_times": ["r²SCAN+rVV10 relaxation of a bulk metal in the DFT code (1 atoms): 9 s on 8 vCPUs (AMD EPYC).", "r²SCAN+rVV10 relaxation of a clean slab (64 atoms): 463 s on 16 vCPUs (AMD EPYC).", "search for sites and paths on the learned potential PET-MAD-S v1.6.0 (65 atoms): 620 s on 8 vCPUs (AMD EPYC).", "r²SCAN+rVV10 single points that steer the search in the DFT code, 7 runs (65 atoms): 41 to 453 s each on 16 vCPUs (AMD EPYC, AMD EPYC 9755, Intel Xeon).", "search for sites and paths on the learned potential PET-MAD-S v1.6.0, corrected to the DFT points so far, 24 runs (65 atoms): 411 to 1,503 s each on 8 vCPUs (AMD EPYC, Intel Xeon).", "r²SCAN+rVV10 points that settle a minimum, and its search for lower states, in the DFT code, 4 runs (65 atoms): 423 to 1,779 s each on 16 vCPUs (AMD EPYC, AMD EPYC 9755, Intel Xeon).", "r²SCAN+rVV10 points that settle a saddle, and its search for lower states, in the DFT code, 3 runs (65 atoms): 676 to 1,195 s each on 16 vCPUs (AMD EPYC, AMD EPYC 9755, Intel Xeon).", "r²SCAN+rVV10 single point of a clean slab, with the search for lower states, in the DFT code (64 atoms): 1,216 s on 16 vCPUs (AMD EPYC 9755).", "r²SCAN+rVV10 states of a free atom in the DFT code (1 atoms): 31 s on 8 vCPUs (AMD EPYC).", "r²SCAN+rVV10 single points for the adatom's vibrations in the DFT code, 2 runs (65 atoms): 447 to 543 s each on 16 vCPUs (AMD EPYC 9755, Intel Xeon).", "PBEsol relaxation of a bulk metal in the DFT code (1 atoms): 8 s on 8 vCPUs (AMD EPYC).", "PBEsol relaxation of a clean slab, 2 runs (64 atoms): 60 to 318 s each on 16 vCPUs (AMD EPYC 9755, Intel Xeon).", "PBEsol single point of a clean slab, with the search for lower states, in the DFT code (64 atoms): 196 s on 16 vCPUs (AMD EPYC).", "PBEsol states of a free atom in the DFT code (1 atoms): 11 s on 8 vCPUs (AMD EPYC).", "PBEsol points that settle a minimum, and its search for lower states, in the DFT code, 4 runs (65 atoms): 207 to 382 s each on 16 vCPUs (AMD EPYC, AMD EPYC 9R45, Intel Xeon).", "PBEsol points that settle a saddle, and its search for lower states, in the DFT code, 5 runs (65 atoms): 100 to 423 s each on 16 vCPUs (AMD EPYC, Intel Xeon).", "PBEsol single points that steer the search in the DFT code, 5 runs (65 atoms): 39 to 241 s each on 16 vCPUs (AMD EPYC 9755, Intel Xeon, Intel Xeon 6975P-C).", "PBEsol points that settle a minimum, and its search for lower states, in the DFT code (65 atoms): 40 s on one H100.", "PBEsol points that settle a saddle, and its search for lower states, in the DFT code, 2 runs (65 atoms): 35 to 42 s each on one H100.", "RPBE relaxation of a bulk metal in the DFT code (1 atoms): 7 s on 8 vCPUs (AMD EPYC).", "RPBE relaxation of a clean slab, 2 runs (64 atoms): 36 to 433 s each on 16 vCPUs (AMD EPYC, Intel Xeon).", "RPBE single point of a clean slab, with the search for lower states, in the DFT code (64 atoms): 235 s on 16 vCPUs (AMD EPYC).", "RPBE states of a free atom in the DFT code (1 atoms): 11 s on 8 vCPUs (AMD EPYC).", "RPBE points that settle a minimum, and its search for lower states, in the DFT code, 5 runs (65 atoms): 391 to 844 s each on 16 vCPUs (Intel Xeon).", "RPBE points that settle a saddle, and its search for lower states, in the DFT code, 6 runs (65 atoms): 200 to 604 s each on 16 vCPUs (Intel Xeon, Intel Xeon 6975P-C, Intel Xeon Platinum 8488C).", "RPBE single points that steer the search in the DFT code, 6 runs (65 atoms): 66 to 224 s each on 16 vCPUs (AMD EPYC, Intel Xeon).", "RPBE points that settle a saddle, and its search for lower states, in the DFT code, 2 runs (65 atoms): 35 to 57 s each on one H100."]}